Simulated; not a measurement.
{"formula": "Sr3ZnSn2", "space_group": "Pnma", "property": "Mössbauer parameters", "of": {"nucleus": "119Sn"}, "method": {"name": "r²SCAN", "program": "dft", "known_error": "In our tests its isomer shifts missed 27 measured ones by 0.12 mm/s on average, and its splittings were typically a quarter off, and too large for tin(II)."}, "notes": ["The parameters are for atoms at rest. Velocities are for the γ ray of 23.87 keV. The splitting has the sign of eQVzz, for the excited level's tabulated quadrupole moment Q of −132 mb (Stone, IAEA, INDC(NDS)-0833, 2021). A site's number counts its element's sites in the structure's order.", "The isomer shift is against CaSnO₃ or SnO₂, from the density at the nucleus by a straight line that is fitted to the measured shifts of 27 sites. How well it ranks similar crystals hasn't been tested.", "Spin–orbit coupling is left out, which can move the gradients at and beside Sn. In our tests it moved some heavy elements' by next to nothing, and Bi's in Bi₂Se₃ by over half."], "values": {"sites": {"Sn1": {"isomer_shift_mm_per_s": 1.92, "quadrupole_splitting_mm_per_s": 1.08, "Vzz_1e21_V_per_m2": -12.0, "asymmetry": 0.7, "Vzz_axis": "along b"}, "Sn2": {"isomer_shift_mm_per_s": 1.86, "quadrupole_splitting_mm_per_s": -0.8, "Vzz_1e21_V_per_m2": 9.6, "asymmetry": 0.2, "Vzz_axis": "along b"}}, "mean_isomer_shift_mm_per_s": 1.89}, "structure": {"cell": {"a": 13.075, "b": 4.738, "c": 13.133}, "sites": [["Sr", "4c", 0.0581, 0.25, 0.1205], ["Sr", "4c", 0.2062, 0.25, 0.8078], ["Sr", "4c", 0.3772, 0.25, 0.0593], ["Zn", "4c", 0.1299, 0.25, 0.3711], ["Sn", "4c", 0.3039, 0.25, 0.4899], ["Sn", "4c", 0.4701, 0.25, 0.8151]], "relaxed_in": "r²SCAN", "starting_structure": "a calculated one from the Alexandria database"}, "ground_state": {"method": "r²SCAN", "program": "dft", "energy_above_hull_meV_per_atom": 34, "magnetic_order": "none"}, "notes_on_the_results": {"notes": ["By Löwdin's projections, Sn1's valence shell holds 1.38 s and 3.44 p electrons, of which the p orbital along the axis of Vzz holds 1.19 electrons, and the two across it 1.12 each on average; Sn2's valence shell holds 1.40 s and 3.55 p electrons, of which the p orbital along the axis of Vzz holds 1.13 electrons, and the two across it 1.21 each on average. These counts move charge from anions to cations, so they compare only between sites with like neighbours, and to about 0.03 electron. In our tests an imbalance of under 0.2 electron followed the gradient poorly. In a few test crystals an s electron was worth about +3.6 mm/s of shift, and a p electron −0.4."]}, "run_times": {"this_property": ["r²SCAN single point with electric field gradients, 2 runs (24 atoms): 17 s (108 k-points) and 47 s (264 k-points) on 16 vCPUs (AMD EPYC).", "r²SCAN single point (24 atoms, 108 k-points): 41 s on 16 vCPUs (AMD EPYC).", "Together these used 28 vCPU-minutes."]}}